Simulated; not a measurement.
{"material": "amorphous SiO₂/largely crystalline HfO₂ with an oxide layer of 75% Ti and 25% Ta", "family": "dipole layers between amorphous silica and largely crystalline hafnia", "design": {"dopant": "Ti", "codopant": "Ta", "share": 25}, "added_cations_1e14_per_cm2": {"Ta": 1.81, "Ti": 5.44}, "method": "Learned potentials made this structure. NEP89 quenched the two films, and PET-MAD relaxed them, and then, with every mass set to 25 u, melted the middle of the stack at 5000 K, held it at 3200 K for 4.5 ps, cooled it to 1400 K in 9 ps and then to 100 K, and relaxed it. r²SCAN at 500 eV (PAW, Γ point, dipole correction) then relaxed it for up to 12 steps, towards 0.12 eV/Å. Atoms tagged 0 stayed where the potentials put them, and those tagged 2 moved as one body. The undoped stacks' and crystalline oxides' values were calculated beforehand in the DFT code, with the same PAW files. A threshold shift is the vacuum step of a blank, which is the same stack with a layer of HfO₂, less this stack's.", "check_against_measurements": "This method missed its check: for six elements, differences between mean shifts were 0.32 V off, where 0.25 was allowed and predicting no change gives 0.44. That supports a large change's direction, and not its size. The other quantities are unchecked. Measured with Ti alone, in other stacks: about +0.25 V for 1 nm of its oxide (Maeng et al., Applied Physics Letters 96, 082905, 2010).", "limits": "There is no silicon channel, gate metal or fixed charge, and the layer was put at the interface by hand. The potentials have no explicit long-range electrostatics. PET-MAD's energies favour large dipoles more than r²SCAN's do, so it probably exaggerates differences between layers. The slab's free faces can set its gap. The melt's height is fixed by an assumed volume for each oxide, which the added thickness mostly repeats.", "note": "This is one small glass. Its step scatters from glass to glass by 0.6 to 1.2 V, depending on the layer, so only the mean of many is a prediction. A state's shares are as the DFT code divides it among the atoms, and another division would give other shares.", "zero_of_the_shifts": "The blank only adds HfO₂ to HfO₂, which should shift nothing, yet its vacuum step lies 0.26 ± 0.05 V from that of the stack with no layer, for an unknown cause. So the zero of these shifts is unsure by about that much, and those from the blank were mostly more negative than the measured ones.", "threshold_shift_of_all_cells_V": {"mean": -0.002, "standard_error": 0.066, "cells": 128, "mean_from_the_stack_with_no_layer": 0.263}, "r2SCAN": {"vacuum_step_hafnia_less_silica_eV": -1.323, "slab_gap_eV": 3.664, "highest_filled_state_shares": {"O": 0.95, "Si": 0.0, "Hf": 0.04, "Ti": 0.0, "Ta": 0.0}, "lowest_empty_state_shares": {"O": 0.22, "Si": 0.0, "Hf": 0.04, "Ti": 0.69, "Ta": 0.04}, "threshold_shift_V": -0.092, "largest_force_left_eV_per_angstrom": 0.094, "dopants": {"Ta": {"effective_coordination_number": 5.25, "oxygen_bond_angstrom": 1.941, "share_of_its_oxygens_on_Si": 0.27, "share_of_its_oxygens_on_Hf": 0.64}, "Ti": {"effective_coordination_number": 3.99, "oxygen_bond_angstrom": 1.822, "share_of_its_oxygens_on_Si": 0.33, "share_of_its_oxygens_on_Hf": 0.48}}, "Si_O_Si_bridges": 42, "oxygens_on_one_Si": 12, "O_O_bonds": 0}, "structure_from_the_learned_potentials": {"cell_angstrom": [10.5, 10.5, 29.0], "elements": "O O O O O Si Si O Si Si Si O Si Si O O O Si O Si Si O O Si Si Si O O O O O Si O O O O O O O O Si O O O Si O O O O O O O O Si O O O Si Si O Si Si Si O Si O Si O O O O O Hf O O O Hf O Hf O O O O O O O Hf O O O Hf Hf O O O O Hf O O O O O O Hf Hf O Hf O Hf O O Hf O O Hf Hf O O Hf O Hf O Hf O Hf O Hf O O Hf O Hf O O Hf O O O O O O O Hf Hf O O O O O O O Ti O Ta O O O Ti O Ti O Ti O Ti O Ti O O Ta", "tags": "1010110000001111001011010011000100110011101000010101110010110100101101102112222212121122122122212121111111122221112221122112111222121212212112111111111111111111111111111", "positions_angstrom": [[8.973, 7.762, 9.968], [6.463, 9.793, 5.221], [9.531, 5.986, 13.061], [7.145, 3.904, 5.602], [7.002, 3.182, 12.273], [9.263, 0.912, 8.953], [5.062, 9.721, 6.059], [4.737, 3.018, 6.145], [2.286, 0.317, 6.138], [1.471, 7.931, 7.407], [6.609, 5.971, 8.494], [3.157, 4.156, 7.875], [2.547, 6.428, 11.22], [10.134, 5.033, 11.902], [0.978, 8.172, 8.993], [4.841, 3.971, 13.533], [5.326, 6.929, 8.119], [5.747, 4.28, 6.336], [3.72, 5.999, 12.219], [3.699, 2.698, 7.334], [10.309, 8.669, 10.028], [4.708, 2.482, 11.176], [3.79, 0.089, 5.502], [5.459, 2.797, 12.565], [8.681, 3.822, 6.17], [6.807, 9.943, 8.488], [9.912, 10.207, 9.779], [2.046, 10.144, 12.41], [4.597, 8.189, 5.949], [6.177, 4.528, 7.887], [0.676, 4.201, 8.514], [3.771, 1.85, 10.018], [8.748, 3.639, 7.789], [8.982, 10.395, 5.282], [1.157, 5.785, 11.9], [6.836, 6.268, 10.062], [1.889, 9.407, 6.85], [8.011, 6.479, 7.773], [9.657, 2.28, 9.721], [7.623, 0.79, 8.916], [2.174, 4.217, 9.133], [4.516, 2.015, 8.553], [5.312, 1.498, 13.497], [9.978, 0.842, 7.498], [9.97, 1.032, 5.882], [5.452, 10.163, 7.598], [8.366, 7.775, 5.459], [2.449, 2.846, 9.996], [2.732, 6.909, 7.155], [0.184, 8.598, 11.598], [0.962, 0.732, 5.274], [4.532, 9.504, 12.294], [3.402, 0.266, 10.28], [0.718, 9.37, 12.921], [9.45, 2.54, 5.522], [2.49, 1.681, 7.012], [7.378, 7.756, 12.127], [7.912, 9.303, 5.8], [7.452, 7.722, 10.52], [6.65, 8.969, 9.793], [9.066, 6.73, 6.514], [6.876, 7.927, 13.655], [4.341, 6.862, 6.81], [4.889, 5.607, 5.905], [3.191, 9.58, 11.414], [9.337, 5.275, 5.832], [9.728, 3.774, 9.11], [2.79, 8.041, 10.962], [0.046, 7.358, 6.844], [2.583, 5.611, 9.834], [9.541, 4.822, 10.376], [7.828, 9.237, 7.434], [9.574, 9.414, 22.239], [9.574, 3.995, 18.097], [6.514, 0.722, 18.44], [0.187, 0.664, 21.96], [6.905, 7.664, 23.33], [5.754, 2.414, 23.769], [4.314, 2.412, 22.25], [2.946, 9.406, 23.712], [4.352, 4.081, 18.376], [0.502, 5.914, 23.775], [6.522, 9.465, 16.569], [5.754, 5.917, 23.769], [5.053, 5.398, 15.912], [9.157, 2.466, 20.216], [6.906, 4.165, 23.335], [2.945, 5.909, 23.723], [4.054, 9.459, 20.057], [0.187, 4.162, 21.963], [9.571, 2.414, 22.242], [2.647, 7.659, 19.613], [2.909, 0.662, 21.764], [5.434, 4.162, 21.954], [2.946, 2.404, 23.728], [4.151, 7.662, 18.19], [9.573, 5.914, 22.238], [1.598, 2.301, 19.431], [0.502, 2.411, 23.779], [8.142, 1.551, 14.254], [5.59, 2.529, 16.598], [1.24, 7.703, 18.087], [6.947, 4.627, 17.714], [2.68, 4.17, 19.584], [0.538, 6.393, 14.38], [4.055, 5.928, 20.088], [0.008, 9.377, 18.32], [5.436, 7.66, 21.944], [4.317, 5.91, 22.249], [2.912, 7.65, 21.764], [8.193, 2.418, 23.707], [7.934, 7.56, 19.67], [10.294, 1.863, 15.857], [1.541, 4.351, 17.883], [1.654, 7.659, 23.349], [1.652, 4.159, 23.355], [8.162, 4.164, 21.75], [9.966, 3.575, 12.636], [5.338, 5.927, 18.448], [8.162, 0.668, 21.75], [6.903, 0.665, 23.333], [9.368, 5.932, 19.966], [2.648, 0.544, 19.676], [8.193, 9.415, 23.7], [0.199, 5.873, 18.152], [9.306, 9.41, 20.044], [8.158, 0.742, 19.664], [2.91, 4.152, 21.771], [0.503, 9.412, 23.776], [4.319, 9.41, 22.241], [2.315, 2.33, 16.431], [1.654, 0.66, 23.351], [4.07, 0.633, 18.034], [0.19, 7.665, 21.955], [8.162, 4.202, 19.564], [5.754, 9.414, 23.763], [8.194, 5.918, 23.702], [1.575, 5.891, 19.82], [8.164, 7.662, 21.748], [6.815, 9.247, 19.844], [6.678, 7.482, 17.943], [5.432, 0.664, 21.948], [0.484, 2.517, 17.656], [5.508, 9.313, 18.368], [5.458, 7.15, 13.879], [6.767, 5.865, 19.906], [2.481, 5.794, 14.587], [0.993, 8.246, 14.048], [9.317, 9.606, 16.311], [7.868, 7.48, 14.876], [4.065, 2.238, 20.076], [8.345, 3.159, 13.503], [6.656, 9.509, 13.918], [5.313, 2.283, 18.498], [7.655, 4.186, 14.83], [9.141, 7.747, 18.011], [10.444, 6.082, 16.162], [6.349, 4.114, 16.085], [10.255, 10.461, 13.585], [9.425, 0.56, 15.077], [9.666, 0.839, 18.344], [5.028, 10.288, 13.852], [3.741, 10.286, 15.165], [2.903, 0.729, 16.499], [1.565, 0.122, 17.61], [7.882, 8.344, 16.496], [1.461, 9.439, 19.892], [6.702, 2.766, 19.668], [4.246, 5.691, 14.048]]}, "structure_after_r2SCAN": {"cell_angstrom": [10.5, 10.5, 29.0], "elements": "O O O O O Si Si O Si Si Si O Si Si O O O Si O Si Si O O Si Si Si O O O O O Si O O O O O O O O Si O O O Si O O O O O O O O Si O O O Si Si O Si Si Si O Si O Si O O O O O Hf O O O Hf O Hf O O O O O O O Hf O O O Hf Hf O O O O Hf O O O O O O Hf Hf O Hf O Hf O O Hf O O Hf Hf O O Hf O Hf O Hf O Hf O Hf O O Hf O Hf O O Hf O O O O O O O Hf Hf O O O O O O O Ti O Ta O O O Ti O Ti O Ti O Ti O Ti O O Ta", "tags": "1010110000001111001011010011000100110011101000010101110010110100101101102112222212121122122122212121111111122221112221122112111222121212212112111111111111111111111111111", "positions_angstrom": [[9.016, 7.758, 9.924], [6.463, 9.793, 5.221], [9.614, 6.0, 12.992], [7.145, 3.904, 5.602], [7.1, 3.121, 12.136], [9.266, 0.912, 8.956], [5.062, 9.721, 6.059], [4.737, 3.018, 6.145], [2.286, 0.317, 6.138], [1.471, 7.931, 7.407], [6.609, 5.971, 8.494], [3.157, 4.156, 7.875], [2.646, 6.42, 11.189], [10.219, 5.036, 11.857], [1.014, 8.182, 8.984], [4.998, 4.0, 13.443], [5.326, 6.929, 8.119], [5.747, 4.28, 6.336], [3.858, 5.973, 12.13], [3.699, 2.698, 7.334], [10.34, 8.673, 10.006], [4.719, 2.454, 11.162], [3.79, 0.089, 5.502], [5.558, 2.783, 12.495], [8.681, 3.822, 6.17], [6.807, 9.943, 8.488], [9.928, 10.211, 9.781], [2.17, 10.1, 12.411], [4.597, 8.189, 5.949], [6.177, 4.528, 7.887], [0.676, 4.201, 8.514], [3.766, 1.85, 10.007], [8.748, 3.639, 7.789], [8.982, 10.395, 5.282], [1.263, 5.777, 11.908], [6.859, 6.253, 10.054], [1.889, 9.407, 6.85], [8.011, 6.479, 7.773], [9.655, 2.285, 9.721], [7.627, 0.787, 8.917], [2.173, 4.217, 9.125], [4.516, 2.015, 8.553], [5.424, 1.516, 13.475], [9.978, 0.842, 7.498], [9.97, 1.032, 5.882], [5.452, 10.163, 7.598], [8.366, 7.775, 5.459], [2.453, 2.856, 9.998], [2.732, 6.909, 7.155], [0.272, 8.575, 11.555], [0.962, 0.732, 5.274], [4.682, 9.557, 12.125], [3.379, 0.27, 10.219], [0.808, 9.357, 12.866], [9.45, 2.54, 5.522], [2.49, 1.681, 7.012], [7.467, 7.712, 12.074], [7.912, 9.303, 5.8], [7.497, 7.707, 10.475], [6.673, 8.951, 9.777], [9.066, 6.73, 6.514], [6.965, 7.937, 13.582], [4.341, 6.862, 6.81], [4.889, 5.607, 5.905], [3.274, 9.575, 11.352], [9.337, 5.275, 5.832], [9.73, 3.775, 9.104], [2.877, 8.03, 10.93], [0.046, 7.358, 6.844], [2.585, 5.619, 9.8], [9.577, 4.846, 10.354], [7.828, 9.237, 7.434], [9.774, 9.365, 22.054], [9.785, 3.941, 17.927], [6.704, 0.662, 18.279], [0.387, 0.615, 21.774], [7.105, 7.614, 23.145], [5.954, 2.365, 23.584], [4.514, 2.363, 22.065], [3.146, 9.356, 23.527], [4.564, 4.03, 18.192], [0.702, 5.865, 23.59], [6.726, 9.434, 16.412], [5.954, 5.868, 23.584], [5.258, 5.408, 15.808], [9.368, 2.419, 20.03], [7.106, 4.115, 23.15], [3.145, 5.859, 23.538], [4.256, 9.421, 19.87], [0.387, 4.113, 21.778], [9.771, 2.365, 22.057], [2.844, 7.61, 19.432], [3.109, 0.613, 21.579], [5.634, 4.113, 21.768], [3.146, 2.355, 23.543], [4.343, 7.617, 18.011], [9.773, 5.865, 22.053], [1.807, 2.251, 19.252], [0.702, 2.362, 23.594], [8.234, 1.533, 14.178], [5.837, 2.499, 16.427], [1.439, 7.654, 17.916], [7.179, 4.613, 17.536], [2.894, 4.123, 19.399], [0.675, 6.379, 14.256], [4.253, 5.88, 19.898], [0.202, 9.326, 18.152], [5.636, 7.611, 21.759], [4.517, 5.861, 22.064], [3.112, 7.601, 21.578], [8.393, 2.368, 23.522], [8.128, 7.511, 19.498], [10.477, 1.844, 15.686], [1.753, 4.303, 17.706], [1.854, 7.61, 23.164], [1.852, 4.11, 23.17], [8.362, 4.115, 21.565], [10.108, 3.563, 12.56], [5.536, 5.889, 18.262], [8.362, 0.619, 21.565], [7.103, 0.615, 23.148], [9.57, 5.884, 19.781], [2.848, 0.494, 19.499], [8.393, 9.365, 23.515], [0.404, 5.817, 18.002], [9.506, 9.364, 19.866], [8.356, 0.706, 19.485], [3.11, 4.102, 21.586], [0.703, 9.362, 23.591], [4.519, 9.361, 22.056], [2.521, 2.28, 16.248], [1.854, 0.611, 23.166], [4.267, 0.599, 17.843], [0.39, 7.615, 21.77], [8.363, 4.152, 19.382], [5.954, 9.365, 23.578], [8.394, 5.869, 23.517], [1.78, 5.84, 19.653], [8.364, 7.613, 21.562], [7.008, 9.194, 19.674], [6.867, 7.447, 17.782], [5.632, 0.615, 21.763], [0.689, 2.469, 17.484], [5.704, 9.264, 18.203], [5.504, 7.25, 13.824], [6.964, 5.816, 19.731], [2.637, 5.821, 14.524], [1.063, 8.26, 14.022], [9.508, 9.562, 16.152], [7.965, 7.428, 14.763], [4.275, 2.191, 19.891], [8.466, 3.102, 13.353], [6.832, 9.537, 13.781], [5.52, 2.225, 18.309], [7.838, 4.186, 14.651], [9.341, 7.708, 17.848], [10.595, 6.026, 16.024], [6.554, 4.103, 15.925], [10.319, 10.473, 13.442], [9.54, 0.551, 14.968], [9.854, 0.788, 18.16], [5.181, 10.275, 13.713], [3.91, 10.168, 15.021], [3.081, 0.667, 16.322], [1.755, 0.086, 17.447], [8.074, 8.308, 16.361], [1.661, 9.394, 19.717], [6.913, 2.715, 19.474], [4.384, 5.712, 13.977]]}, "run_times": ["melt and quench of 2 cells with the learned potential PET-MAD, 64 runs (169 atoms): 2,321 to 8,262 s each on 4 vCPUs (AMD EPYC, Intel Xeon).", "r²SCAN relaxation, 128 runs (169 atoms): 108 to 1,834 s each on 16 vCPUs (AMD EPYC, Intel Xeon).", "HSE06 single point, 4 runs (169 atoms): 456 to 996 s each on 16 vCPUs (AMD EPYC, Intel Xeon)."]}